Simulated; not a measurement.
{"formula": "NiMnS4", "space_group": "Imma", "property": "electric field gradients and quadrupole couplings", "method": {"name": "r²SCAN", "program": "our DFT code", "known_error": "In our tests on 74 crystals, none a known magnet or with a U, 83 quadrupole couplings lay typically 10% from the measured ones, but small ones can be far off, and in four salts with nearly degenerate d orbitals Fe's Mössbauer splittings were mostly 1.6 to 3 times too large."}, "notes": ["The gradients are for atoms at rest. Vzz is the tensor's principal value of largest size. A coupling is the size of eQVzz/h, for the isotope's tabulated quadrupole moment Q (Stone, IAEA, INDC(NDS)-0833, 2021). A site's number counts its element's sites in the structure's order.", "The gradient at Ni is less sure than the known error says. In our repeats of gradients over 0.3 × 10²¹ V/m² that passed our other checks, our DFT code's and VASP's sizes differed by over a quarter at 17 of 48 sites of Ni and 12 of 44 of Ir, against 4% of all others.", "The gradients are those of the magnetic state, whose order, uneven filling of the orbitals or slight distortion can give a site a gradient or an asymmetry that the structure's symmetry forbids. Where it makes a site's atoms differ, the largest is given. An NQR line leaves out the hyperfine field of that order, which would split it.", "The remaining notes are on the crystal's structure and ground state.", "r²SCAN can give a metal moments that are too large, or that the real one lacks, and can choose the wrong order."], "caution": "Some of these results are doubtful; see the notes after them.", "structure": {"cell": {"a": 6.705, "b": 6.755, "c": 9.471}, "sites": [["Ni", "4a", 0, 0, 0], ["Mn", "4c", 0.25, 0.25, 0.25], ["S", "8h", 0, 0.0106, 0.2408], ["S", "8i", 0.2257, 0.25, 0.0051]], "relaxed_in": "r²SCAN", "starting_structure": "a calculated one from the Alexandria database"}, "values": {"sites": {"Ni": {"Vzz_1e21_V_per_m2": -0.46, "asymmetry": 0.19, "isotope": "61Ni", "quadrupole_coupling_size_MHz": 1.79, "highest_NQR_line_MHz": 0.901}, "Mn": {"Vzz_1e21_V_per_m2": -1.02, "asymmetry": 0.94, "Vzz_axis": "at 44° to its shortest bond (to S)", "isotope": "55Mn", "quadrupole_coupling_size_MHz": 8.12, "highest_NQR_line_MHz": 2.17}, "S1": {"Vzz_1e21_V_per_m2": 5.86, "asymmetry": 0.55, "isotope": "33S", "quadrupole_coupling_size_MHz": 9.83, "highest_NQR_line_MHz": 5.15}, "S2": {"Vzz_1e21_V_per_m2": -6.34, "asymmetry": 0.14, "isotope": "33S", "quadrupole_coupling_size_MHz": 10.6, "highest_NQR_line_MHz": 5.33}}}, "ground_state": {"method": "r²SCAN", "program": "our DFT code", "energy_above_hull_meV_per_atom": 80, "magnetic_order": "antiferromagnetic"}, "notes_on_the_results": {"notes": ["By Löwdin's projections, Mn's d orbitals hold 5.41 electrons, and dxy + dx²−y² − (dxz + dyz)/2 − dz² is 0.00, with z along the axis of Vzz. These counts move charge from anions to cations, so they compare only between sites with like neighbours, and to about 0.03 electron. A positive imbalance makes Vzz more positive, but uneven p orbitals, which aren't counted, often outweigh it.", "At Ni, S1 and S2, a coarser mesh of k-points may change the gradient by up to a quarter, or by 0.04 × 10²¹ V/m² where it is small.", "Where the asymmetry is near 1, Vzz's sign and axis say little.", "The remaining notes are on the crystal's structure and ground state.", "The ground state's bands, in r²SCAN, touch or overlap only slightly, and that functional can close a real gap."]}, "run_times": {"this_property": ["Our DFT code, r²SCAN single point with electric field gradients, 2 runs (24 atoms, spin-polarised): 49 s (216 k-points) and 69 s (420 k-points) on 16 vCPUs (Intel Xeon).", "Our DFT code, r²SCAN single point (24 atoms, 216 k-points, spin-polarised): 82 s on 16 vCPUs (Intel Xeon).", "Together these used 53 vCPU-minutes."]}}